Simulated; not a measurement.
{"formula": "C16H16N6O12", "space_group": "P-1", "property": "electric field gradients and quadrupole couplings", "method": {"name": "r²SCAN+rVV10", "program": "dft", "known_error": "In our tests on 74 crystals, 83 quadrupole couplings of various elements lay typically 10% from the measured ones, and within 25% four times in five, though small ones can be far off."}, "notes": ["The gradients are for atoms at rest. Vzz is the tensor's principal value of largest size. A coupling is the size of eQVzz/h, for the isotope's tabulated quadrupole moment Q (Stone, IAEA, INDC(NDS)-0833, 2021). A site's number counts its element's sites in the structure's order.", "Our tests had no ²H, and no ¹⁴N in a molecule. Where water or a CH₃, NH₃ or NH₄ group turns, a measured coupling is an average, and can be far smaller.", "The remaining notes are on the crystal's structure and ground state.", "In a crystal of molecules, the gap in r²SCAN+rVV10 was typically 35 to 45% narrower than by G₀W₀ in our tests."], "values": {"sites": {"C1": {"Vzz_1e21_V_per_m2": 3.56, "asymmetry": 0.4}, "C2": {"Vzz_1e21_V_per_m2": 3.49, "asymmetry": 0.06}, "C3": {"Vzz_1e21_V_per_m2": 3.96, "asymmetry": 0.27}, "C4": {"Vzz_1e21_V_per_m2": 2.77, "asymmetry": 0.02}, "C5": {"Vzz_1e21_V_per_m2": -2.89, "asymmetry": 0.62}, "C6": {"Vzz_1e21_V_per_m2": 3.94, "asymmetry": 0.28}, "C7": {"Vzz_1e21_V_per_m2": 3.51, "asymmetry": 0.22}, "C8": {"Vzz_1e21_V_per_m2": -2.9, "asymmetry": 0.67}, "H1": {"Vzz_1e21_V_per_m2": 2.66, "asymmetry": 0.06, "isotope": "2H", "quadrupole_coupling_size_MHz": 0.184, "highest_NQR_line_MHz": 0.14}, "H2": {"Vzz_1e21_V_per_m2": 2.06, "asymmetry": 0.03, "isotope": "2H", "quadrupole_coupling_size_MHz": 0.142, "highest_NQR_line_MHz": 0.108}, "H3": {"Vzz_1e21_V_per_m2": 2.66, "asymmetry": 0.08, "isotope": "2H", "quadrupole_coupling_size_MHz": 0.184, "highest_NQR_line_MHz": 0.142}, "H4": {"Vzz_1e21_V_per_m2": 2.36, "asymmetry": 0.04, "isotope": "2H", "quadrupole_coupling_size_MHz": 0.163, "highest_NQR_line_MHz": 0.124}, "H5": {"Vzz_1e21_V_per_m2": 2.78, "asymmetry": 0.02, "isotope": "2H", "quadrupole_coupling_size_MHz": 0.192, "highest_NQR_line_MHz": 0.145}, "H6": {"Vzz_1e21_V_per_m2": 3.19, "asymmetry": 0.03, "isotope": "2H", "quadrupole_coupling_size_MHz": 0.221, "highest_NQR_line_MHz": 0.167}, "H7": {"Vzz_1e21_V_per_m2": 2.78, "asymmetry": 0.02, "isotope": "2H", "quadrupole_coupling_size_MHz": 0.192, "highest_NQR_line_MHz": 0.145}, "H8": {"Vzz_1e21_V_per_m2": 2.87, "asymmetry": 0.03, "isotope": "2H", "quadrupole_coupling_size_MHz": 0.198, "highest_NQR_line_MHz": 0.15}, "O1": {"Vzz_1e21_V_per_m2": -12.8, "asymmetry": 0.49, "isotope": "17O", "quadrupole_coupling_size_MHz": 7.89, "highest_NQR_line_MHz": 2.27}, "O2": {"Vzz_1e21_V_per_m2": -13.5, "asymmetry": 0.45, "isotope": "17O", "quadrupole_coupling_size_MHz": 8.38, "highest_NQR_line_MHz": 2.42}, "O3": {"Vzz_1e21_V_per_m2": -22.6, "asymmetry": 0.6, "isotope": "17O", "quadrupole_coupling_size_MHz": 14.0, "highest_NQR_line_MHz": 3.96}, "O4": {"Vzz_1e21_V_per_m2": -22.1, "asymmetry": 0.68, "isotope": "17O", "quadrupole_coupling_size_MHz": 13.7, "highest_NQR_line_MHz": 3.83}, "O5": {"Vzz_1e21_V_per_m2": -22.5, "asymmetry": 0.61, "isotope": "17O", "quadrupole_coupling_size_MHz": 13.9, "highest_NQR_line_MHz": 3.92}, "O6": {"Vzz_1e21_V_per_m2": -21.7, "asymmetry": 0.71, "isotope": "17O", "quadrupole_coupling_size_MHz": 13.4, "highest_NQR_line_MHz": 3.73}, "N1": {"Vzz_1e21_V_per_m2": 2.88, "asymmetry": 0.71, "Vzz_axis": "at 57° to the line to its nearest atom, an H", "isotope": "14N", "quadrupole_coupling_size_MHz": 1.42, "highest_NQR_line_MHz": 1.32}, "N2": {"Vzz_1e21_V_per_m2": -2.3, "asymmetry": 0.09, "Vzz_axis": "at 61° to its shortest bond (to O)", "isotope": "14N", "quadrupole_coupling_size_MHz": 1.14, "highest_NQR_line_MHz": 0.876}, "N3": {"Vzz_1e21_V_per_m2": -2.39, "asymmetry": 0.12, "Vzz_axis": "at 60° to its shortest bond (to O)", "isotope": "14N", "quadrupole_coupling_size_MHz": 1.18, "highest_NQR_line_MHz": 0.922}}}, "structure": {"cell": {"a": 6.453, "b": 7.677, "c": 10.39, "alpha": 94.96, "beta": 107.49, "gamma": 97.6}, "sites": [["C", "2i", 0.0053, 0.4342, 0.0508], ["C", "2i", 0.1305, 0.9739, 0.2823], ["C", "2i", 0.2052, 0.8505, 0.5052], ["C", "2i", 0.217, 0.9974, 0.4364], ["C", "2i", 0.2814, 0.8756, 0.6464], ["C", "2i", 0.3061, 0.1655, 0.5087], ["C", "2i", 0.3722, 0.0402, 0.7219], ["C", "2i", 0.3833, 0.1826, 0.6499], ["H", "2i", 0.0694, 0.5004, 0.1552], ["H", "2i", 0.0788, 0.2392, 0.9312], ["H", "2i", 0.1572, 0.6414, 0.9645], ["H", "2i", 0.1489, 0.2145, 0.1004], ["H", "2i", 0.1377, 0.7195, 0.4489], ["H", "2i", 0.3065, 0.368, 0.0493], ["H", "2i", 0.3133, 0.2801, 0.4552], ["H", "2i", 0.433, 0.0566, 0.8317], ["O", "2i", 0.0949, 0.8174, 0.2243], ["O", "2i", 0.1, 0.1115, 0.2277], ["O", "2i", 0.1434, 0.5874, 0.6594], ["O", "2i", 0.3797, 0.7427, 0.8409], ["O", "2i", 0.4467, 0.5289, 0.3311], ["O", "2i", 0.4973, 0.6243, 0.1507], ["N", "2i", 0.1487, 0.3053, 0.0314], ["N", "2i", 0.2662, 0.7236, 0.7207], ["N", "2i", 0.4865, 0.356, 0.7278]], "relaxed_in": "r²SCAN+rVV10", "starting_structure": "a measured one from the Crystallography Open Database"}, "ground_state": {"method": "r²SCAN+rVV10", "program": "dft", "energy_above_hull_meV_per_atom": 425, "magnetic_order": "none"}, "notes_on_the_results": {"notes": ["By Löwdin's projections, N1's p orbital along the axis of Vzz holds 1.26 electrons, and the two across it 1.42 each on average; N2's p orbital along the axis of Vzz holds 1.13 electrons, and the two across it 1.05 each on average; N3's p orbital along the axis of Vzz holds 1.13 electrons, and the two across it 1.05 each on average. These counts move charge from anions to cations, so they compare only between sites with like neighbours, and to about 0.03 electron. In our tests an imbalance of under 0.2 electron followed the gradient poorly.", "The remaining notes are on the crystal's structure and ground state.", "Its volume ends 6% smaller than in the measured structure from which it began. The calculation leaves out thermal and zero-point expansion."]}, "run_times": {"this_property": ["r²SCAN+rVV10 single point with electric field gradients (50 atoms, 90 k-points): 25 s on 16 vCPUs (AMD EPYC).", "r²SCAN+rVV10 single point (50 atoms, 90 k-points): 40 s on 16 vCPUs (Intel Xeon).", "Together these used 17 vCPU-minutes."]}}